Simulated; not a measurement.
{"material": "amorphous Y₀.₉Al₀.₁O₁.₅ on InGaAs₂", "family": "amorphous insulators on silicon, germanium and other cubic channels", "design": {"channel": "InGaAs2", "host": "Y", "guest": "Al", "share": 0.1, "nitrogen": 0}, "what": "one periodic stack of amorphous Y₀.₉Al₀.₁O₁.₅ and InGaAs₂(001), with two interfaces", "formula": "Al6Ga24In24Y50As40O96", "method": "A stack is periodic, with two abrupt interfaces on InGaAs₂(001), and has no native oxide, interlayer, hydrogen or fixed charge. Both of the channel's faces end in Ga and In. The insulator has just enough extra anions to take the electrons of the faces' cut bonds. The channel is an unstrained, ordered cell of eight atoms, and not a random alloy. The insulator was melted and quenched between the faces by the learned potential PET-MAD, with every mass set to 25 u, under restraints that keep the channel whole, its back bonds free of anions, the anions apart and the film unpolarised. Then r²SCAN relaxed it for up to about eight steps at one k-point, with the channel's inner planes held, and lined up the two sides by the potentials at their atoms. The insulator's edges are medians over 6 cells of the glass alone, which PET-MAD quenched and r²SCAN relaxed. They are from PBE0 with 1/ε∞ of exact exchange, in one snapshot of PET-MAD's zero-point and 300 K vibrations. The channel's edges are HSE06's at r²SCAN's lattice, with the valence edge raised as spin–orbit coupling raises r²SCAN's. The code is our DFT code, but for the channel's lattice and spin–orbit shift and the glass's ε∞, which are VASP's.", "check_against_measurements": {"summary": "This method failed its check, against internal photoemission from one group on 12 channels and photoemission from seven groups on silicon. Between channels, a change in the insulator's conduction edge over the channel's valence edge was 0.68 eV off (root mean square), where 0.5 was allowed and predicting no change gives 0.70. A change of insulator was 0.69 eV off for electrons, against 0.64, and 0.87 for holes, against 0.92. Without silica, both were about twice as far off as predicting no change. Against internal photoemission, the conduction edges of insulators other than silica lay 0.5 eV too low on silicon, on average, and 0.5 eV too high on germanium. Barriers for holes were 0.7 eV too high on average, and Al₂O₃'s and HfO₂'s on silicon 0.9 to 2.3 eV too high. Nine of the alloy channels weren't compared, SiGe among them. The channel's gap, which the barrier for electrons subtracts, is unchecked, as are the density, the permittivity and the bonds.", "properties": {}}, "caveats": ["The potential feels no long-range field, and it sets where the ions near the interface end up, and so the interface's dipole. Melting eight pairs again in r²SCAN moved their mean barriers by up to 0.7 eV, and the standard errors leave that out.", "A stack has a gap if r²SCAN gives it over 0.3 eV at its one k-point. The others are averaged in, and the mean is unsound if they are the majority.", "By our own rule, a cell is partly crystallised if its cations' strongest Bragg peak is over half a perfect crystal's. Glassy ones have 0.15 to 0.4 of it, and some lie between.", "The hybrid's gaps of these glasses can miss those of real films by about 2 eV either way. Silica's is 9.9 eV against a measured 8.9 (Afanas'ev and Stesmans, 2000)."], "this_stack": {"electron_barrier_ev": 2.313, "hole_barrier_ev": 3.011, "r2scan_gap_at_one_k_point_ev": 1.44}, "mean_of_all_stacks": {"electron_barrier_ev": 2.742, "hole_barrier_ev": 2.581, "percent_with_a_gap": 100.0}, "partly_crystallised": false, "strongest_bragg_peak_of_the_cations": 0.29, "mean_atom_of_the_channel_faces": {"bonds_to_insulator_anions": 2.25, "bonds_to_insulator_cations": 0.062, "bonds_along_the_face": 0.0, "share_with_under_four_bonds": 0.062}, "largest_force_left_ev_angstrom": 0.055, "quench_ps": 13.8, "structure_from_learned_potential": {"lattice_angstrom": [[11.782, 0.0, 0.0], [0.0, 11.782, 0.0], [0.0, 0.0, 32.878]], "sites_fractional": [["Ga", 0.0072, 0.0467, 0.4413], ["In", 0.2493, 0.2151, 0.4672], ["Ga", 0.0194, 0.4998, 0.4408], ["In", 0.2107, 0.7411, 0.4499], ["Ga", 0.5296, 0.9847, 0.4503], ["In", 0.6974, 0.2554, 0.4707], ["Ga", 0.5273, 0.5436, 0.4339], ["In", 0.7374, 0.7402, 0.4456], ["As", 0.1323, 0.3574, 0.4057], ["As", 0.3898, 0.1189, 0.4113], ["As", 0.1119, 0.8874, 0.402], ["As", 0.3718, 0.6416, 0.4033], ["As", 0.6177, 0.3732, 0.4074], ["As", 0.8683, 0.1569, 0.4039], ["As", 0.6224, 0.8713, 0.3984], ["As", 0.8917, 0.6303, 0.4032], ["Ga", 0.0019, 0.2527, 0.3589], ["In", 0.2581, 0.0057, 0.3598], ["Ga", 0.0022, 0.758, 0.3575], ["In", 0.2469, 0.495, 0.3591], ["Ga", 0.4959, 0.246, 0.3611], ["In", 0.7624, 0.0114, 0.3583], ["Ga", 0.498, 0.7527, 0.3562], ["In", 0.7548, 0.5001, 0.3592], ["As", 0.1151, 0.125, 0.3135], ["As", 0.385, 0.375, 0.3135], ["As", 0.1151, 0.625, 0.3135], ["As", 0.385, 0.875, 0.3135], ["As", 0.6151, 0.125, 0.3135], ["As", 0.885, 0.375, 0.3135], ["As", 0.6151, 0.625, 0.3135], ["As", 0.885, 0.875, 0.3135], ["Ga", 0.0, 0.0, 0.2688], ["In", 0.25, 0.25, 0.2688], ["Ga", 0.0, 0.5, 0.2688], ["In", 0.25, 0.75, 0.2688], ["Ga", 0.5, 0.0, 0.2688], ["In", 0.75, 0.25, 0.2688], ["Ga", 0.5, 0.5, 0.2688], ["In", 0.75, 0.75, 0.2688], ["As", 0.1151, 0.375, 0.224], ["As", 0.385, 0.125, 0.224], ["As", 0.1151, 0.875, 0.224], ["As", 0.385, 0.625, 0.224], ["As", 0.6151, 0.375, 0.224], ["As", 0.885, 0.125, 0.224], ["As", 0.6151, 0.875, 0.224], ["As", 0.885, 0.625, 0.224], ["Ga", 0.0, 0.25, 0.1792], ["In", 0.25, 0.0, 0.1792], ["Ga", 0.0, 0.75, 0.1792], ["In", 0.25, 0.5, 0.1792], ["Ga", 0.5, 0.25, 0.1792], ["In", 0.75, 0.0, 0.1792], ["Ga", 0.5, 0.75, 0.1792], ["In", 0.75, 0.5, 0.1792], ["As", 0.1151, 0.125, 0.1344], ["As", 0.385, 0.375, 0.1344], ["As", 0.1151, 0.625, 0.1344], ["As", 0.385, 0.875, 0.1344], ["As", 0.6151, 0.125, 0.1344], ["As", 0.885, 0.375, 0.1344], ["As", 0.6151, 0.625, 0.1344], ["As", 0.885, 0.875, 0.1344], ["Ga", 0.0001, 0.0035, 0.0858], ["In", 0.2542, 0.2429, 0.09], ["Ga", 0.0085, 0.4973, 0.0907], ["In", 0.2489, 0.7495, 0.0854], ["Ga", 0.5045, 0.9952, 0.0901], ["In", 0.7584, 0.242, 0.088], ["Ga", 0.5006, 0.5041, 0.0904], ["In", 0.7478, 0.7552, 0.0879], ["As", 0.1382, 0.3862, 0.0479], ["As", 0.3878, 0.1105, 0.0455], ["As", 0.1242, 0.8823, 0.0326], ["As", 0.3994, 0.6291, 0.0421], ["As", 0.6215, 0.3821, 0.0459], ["As", 0.886, 0.1207, 0.0382], ["As", 0.6229, 0.8883, 0.0404], ["As", 0.9042, 0.6412, 0.0465], ["Ga", 0.0159, 0.2674, 0.007], ["In", 0.3004, 0.9703, 0.9885], ["Ga", 0.9792, 0.7783, 0.9913], ["In", 0.3023, 0.4756, 0.9964], ["Ga", 0.5038, 0.2465, 0.0076], ["In", 0.7353, 0.0069, 0.9821], ["Ga", 0.5143, 0.7623, 0.9948], ["In", 0.7826, 0.4984, 0.0091], ["Y", 0.3685, 0.5701, 0.6123], ["Y", 0.9058, 0.514, 0.6917], ["Y", 0.0813, 0.8026, 0.8787], ["Al", 0.0613, 0.6877, 0.7196], ["O", 0.8197, 0.901, 0.7285], ["Y", 0.3182, 0.287, 0.5636], ["O", 0.0066, 0.2394, 0.5772], ["Y", 0.2509, 0.2575, 0.8303], ["Y", 0.1894, 0.5245, 0.5309], ["Y", 0.7098, 0.5379, 0.6205], ["Y", 0.2444, 0.0853, 0.7368], ["O", 0.6065, 0.0031, 0.7543], ["O", 0.3431, 0.7583, 0.6334], ["O", 0.8287, 0.1055, 0.9362], ["O", 0.0571, 0.3194, 0.674], ["O", 0.0901, 0.14, 0.4766], ["O", 0.3245, 0.9155, 0.7541], ["O", 0.6059, 0.406, 0.7221], ["Y", 0.8724, 0.2294, 0.676], ["Y", 0.6092, 0.7698, 0.5374], ["O", 0.8277, 0.3825, 0.6404], ["Y", 0.7882, 0.9733, 0.6127], ["O", 0.2212, 0.0025, 0.6758], ["Y", 0.5051, 0.0698, 0.8129], ["O", 0.2281, 0.4201, 0.6113], ["O", 0.8392, 0.1986, 0.5014], ["Y", 0.8848, 0.5868, 0.5241], ["Al", 0.2809, 0.0121, 0.8935], ["O", 0.6627, 0.8397, 0.5955], ["O", 0.9959, 0.504, 0.8653], ["Al", 0.1426, 0.5068, 0.8513], ["Al", 0.7599, 0.0135, 0.756], ["Y", 0.5703, 0.5891, 0.7092], ["O", 0.4178, 0.4776, 0.783], ["Y", 0.2839, 0.5729, 0.7503], ["O", 0.4096, 0.7016, 0.7157], ["O", 0.6807, 0.0706, 0.5628], ["Y", 0.7949, 0.0212, 0.5109], ["O", 0.3973, 0.5477, 0.9468], ["Y", 0.6472, 0.2448, 0.5905], ["O", 0.8914, 0.3605, 0.7316], ["Y", 0.2536, 0.2887, 0.9308], ["O", 0.987, 0.6954, 0.9404], ["Y", 0.7786, 0.0197, 0.8751], ["O", 0.4186, 0.19, 0.6894], ["Y", 0.0786, 0.3618, 0.7501], ["Y", 0.7301, 0.8005, 0.8081], ["Y", 0.9973, 0.2912, 0.5129], ["O", 0.6377, 0.9776, 0.9259], ["O", 0.6184, 0.3168, 0.5233], ["O", 0.0991, 0.21, 0.9625], ["O", 0.455, 0.6961, 0.8822], ["O", 0.42, 0.9961, 0.873], ["O", 0.3475, 0.7184, 0.7972], ["O", 0.015, 0.4742, 0.55], ["Y", 0.4853, 0.6163, 0.8212], ["O", 0.916, 0.446, 0.4785], ["O", 0.625, 0.1316, 0.8609], ["O", 0.5788, 0.5055, 0.8611], ["Y", 0.583, 0.0979, 0.696], ["O", 0.6359, 0.7868, 0.6987], ["O", 0.0682, 0.242, 0.8035], ["O", 0.5888, 0.4203, 0.5972], ["O", 0.4614, 0.6829, 0.5639], ["O", 0.2069, 0.6482, 0.5817], ["O", 0.4035, 0.2517, 0.8749], ["Y", 0.7888, 0.724, 0.9328], ["Y", 0.4378, 0.3309, 0.7419], ["O", 0.77, 0.1461, 0.7305], ["Y", 0.9891, 0.9352, 0.697], ["O", 0.7621, 0.354, 0.8216], ["O", 0.5052, 0.9032, 0.4993], ["O", 0.1392, 0.9044, 0.5849], ["O", 0.1871, 0.6379, 0.8734], ["O", 0.222, 0.8786, 0.9089], ["Y", 0.9966, 0.4823, 0.933], ["O", 0.1868, 0.377, 0.8756], ["O", 0.3542, 0.4599, 0.6967], ["O", 0.3552, 0.1623, 0.5154], ["O", 0.1899, 0.3388, 0.513], ["O", 0.9684, 0.9485, 0.8806], ["O", 0.3901, 0.319, 0.9768], ["Y", 0.2507, 0.32, 0.6675], ["O", 0.8466, 0.8546, 0.9746], ["O", 0.4715, 0.1887, 0.5921], ["O", 0.0672, 0.0288, 0.7495], ["O", 0.4221, 0.9491, 0.5855], ["O", 0.9493, 0.0677, 0.6529], ["O", 0.7607, 0.8091, 0.5016], ["Y", 0.0707, 0.0809, 0.6025], ["O", 0.3998, 0.8317, 0.9634], ["O", 0.0899, 0.5411, 0.7194], ["O", 0.7076, 0.1365, 0.6467], ["O", 0.2351, 0.2793, 0.7345], ["Y", 0.0035, 0.1255, 0.9135], ["O", 0.5425, 0.611, 0.6436], ["O", 0.6076, 0.7118, 0.9516], ["O", 0.169, 0.4722, 0.7989], ["O", 0.9253, 0.3131, 0.9099], ["Y", 0.7253, 0.315, 0.7599], ["O", 0.9745, 0.7251, 0.5511], ["Y", 0.0505, 0.7229, 0.6121], ["O", 0.6046, 0.6098, 0.4759], ["O", 0.6141, 0.1705, 0.9761], ["O", 0.1203, 0.5941, 0.4716], ["Y", 0.2776, 0.8265, 0.6896], ["O", 0.8655, 0.8339, 0.653], ["O", 0.2335, 0.1815, 0.6141], ["Y", 0.5297, 0.8015, 0.639], ["Y", 0.77, 0.282, 0.9473], ["Y", 0.499, 0.0617, 0.5382], ["Al", 0.791, 0.7667, 0.6952], ["O", 0.6181, 0.3324, 0.9158], ["Y", 0.0307, 0.4007, 0.6111], ["Y", 0.5049, 0.8341, 0.7492], ["O", 0.5628, 0.2423, 0.7846], ["Y", 0.3128, 0.6905, 0.92], ["Y", 0.5905, 0.3261, 0.849], ["O", 0.9714, 0.5702, 0.6334], ["O", 0.7714, 0.5329, 0.9444], ["Y", 0.0284, 0.0439, 0.8165], ["Y", 0.5421, 0.8537, 0.8902], ["O", 0.144, 0.8794, 0.821], ["O", 0.1766, 0.1089, 0.8714], ["O", 0.9108, 0.1469, 0.8545], ["O", 0.3743, 0.4664, 0.5486], ["O", 0.5687, 0.8761, 0.821], ["Y", 0.3676, 0.0654, 0.6341], ["O", 0.3467, 0.1432, 0.7898], ["O", 0.1718, 0.7411, 0.749], ["Y", 0.9308, 0.3313, 0.8446], ["O", 0.9022, 0.3731, 0.9872], ["O", 0.6286, 0.0861, 0.4766], ["O", 0.6117, 0.683, 0.7756], ["O", 0.1683, 0.4537, 0.9543], ["Y", 0.3074, 0.8115, 0.5659], ["O", 0.4755, 0.9535, 0.6774], ["O", 0.2129, 0.8087, 0.5071], ["O", 0.9147, 0.6991, 0.7236], ["O", 0.8084, 0.9774, 0.8056], ["Y", 0.5141, 0.1396, 0.9166], ["Al", 0.2439, 0.8214, 0.787], ["Y", 0.569, 0.5248, 0.9247], ["O", 0.7517, 0.61, 0.6823], ["Y", 0.041, 0.8773, 0.5267], ["O", 0.3235, 0.0866, 0.9392], ["O", 0.7191, 0.5898, 0.5553], ["O", 0.7401, 0.8021, 0.8737], ["Y", 0.5583, 0.4862, 0.5364], ["O", 0.9412, 0.9498, 0.4775], ["O", 0.9187, 0.9909, 0.5651], ["O", 0.096, 0.7787, 0.6771]]}, "structure_after_r2scan": {"lattice_angstrom": [[11.782, 0.0, 0.0], [0.0, 11.782, 0.0], [0.0, 0.0, 32.878]], "sites_fractional": [["Ga", 0.9864, 0.0261, 0.4403], ["In", 0.2215, 0.1922, 0.4697], ["Ga", 0.0142, 0.4968, 0.4422], ["In", 0.2038, 0.7286, 0.4528], ["Ga", 0.5223, 0.9782, 0.4498], ["In", 0.6565, 0.2592, 0.4743], ["Ga", 0.504, 0.5348, 0.4381], ["In", 0.7933, 0.7864, 0.4444], ["As", 0.1256, 0.3499, 0.4072], ["As", 0.3815, 0.115, 0.4132], ["As", 0.1076, 0.8791, 0.4039], ["As", 0.3656, 0.6442, 0.4026], ["As", 0.606, 0.375, 0.4081], ["As", 0.8625, 0.155, 0.4045], ["As", 0.6277, 0.8688, 0.4002], ["As", 0.8984, 0.632, 0.4016], ["Ga", 0.9985, 0.2481, 0.3593], ["In", 0.2535, 0.0021, 0.3608], ["Ga", 0.0038, 0.7553, 0.356], ["In", 0.2432, 0.4904, 0.3604], ["Ga", 0.4904, 0.2425, 0.3616], ["In", 0.7585, 0.0104, 0.3584], ["Ga", 0.5001, 0.7515, 0.3572], ["In", 0.7533, 0.5009, 0.361], ["As", 0.1151, 0.125, 0.3135], ["As", 0.385, 0.375, 0.3135], ["As", 0.1151, 0.625, 0.3135], ["As", 0.385, 0.875, 0.3135], ["As", 0.6151, 0.125, 0.3135], ["As", 0.885, 0.375, 0.3135], ["As", 0.6151, 0.625, 0.3135], ["As", 0.885, 0.875, 0.3135], ["Ga", 0.0, 0.0, 0.2688], ["In", 0.25, 0.25, 0.2688], ["Ga", 0.0, 0.5, 0.2688], ["In", 0.25, 0.75, 0.2688], ["Ga", 0.5, 0.0, 0.2688], ["In", 0.75, 0.25, 0.2688], ["Ga", 0.5, 0.5, 0.2688], ["In", 0.75, 0.75, 0.2688], ["As", 0.1151, 0.375, 0.224], ["As", 0.385, 0.125, 0.224], ["As", 0.1151, 0.875, 0.224], ["As", 0.385, 0.625, 0.224], ["As", 0.6151, 0.375, 0.224], ["As", 0.885, 0.125, 0.224], ["As", 0.6151, 0.875, 0.224], ["As", 0.885, 0.625, 0.224], ["Ga", 0.0, 0.25, 0.1792], ["In", 0.25, 0.0, 0.1792], ["Ga", 0.0, 0.75, 0.1792], ["In", 0.25, 0.5, 0.1792], ["Ga", 0.5, 0.25, 0.1792], ["In", 0.75, 0.0, 0.1792], ["Ga", 0.5, 0.75, 0.1792], ["In", 0.75, 0.5, 0.1792], ["As", 0.1151, 0.125, 0.1344], ["As", 0.385, 0.375, 0.1344], ["As", 0.1151, 0.625, 0.1344], ["As", 0.385, 0.875, 0.1344], ["As", 0.6151, 0.125, 0.1344], ["As", 0.885, 0.375, 0.1344], ["As", 0.6151, 0.625, 0.1344], ["As", 0.885, 0.875, 0.1344], ["Ga", 0.9964, 0.0037, 0.0855], ["In", 0.2504, 0.2452, 0.0901], ["Ga", 0.0059, 0.4985, 0.0907], ["In", 0.2457, 0.751, 0.0857], ["Ga", 0.5024, 0.9958, 0.0901], ["In", 0.7548, 0.2439, 0.088], ["Ga", 0.4989, 0.5048, 0.0906], ["In", 0.7446, 0.757, 0.0877], ["As", 0.1279, 0.383, 0.0475], ["As", 0.3796, 0.1071, 0.0466], ["As", 0.1125, 0.8765, 0.0329], ["As", 0.3916, 0.6255, 0.0432], ["As", 0.6142, 0.3799, 0.0458], ["As", 0.8764, 0.1176, 0.0384], ["As", 0.613, 0.8838, 0.0401], ["As", 0.896, 0.6371, 0.0463], ["Ga", 0.9999, 0.2672, 0.0067], ["In", 0.2882, 0.9648, 0.9908], ["Ga", 0.9624, 0.7708, 0.9908], ["In", 0.2931, 0.469, 0.998], ["Ga", 0.4927, 0.2439, 0.0084], ["In", 0.7189, 0.0051, 0.9823], ["Ga", 0.4982, 0.7568, 0.995], ["In", 0.7732, 0.4964, 0.0076], ["Y", 0.3315, 0.5481, 0.6216], ["Y", 0.8755, 0.4991, 0.695], ["Y", 0.0566, 0.7942, 0.8808], ["Al", 0.0321, 0.6743, 0.7198], ["O", 0.7882, 0.8891, 0.7278], ["Y", 0.2887, 0.2658, 0.5655], ["O", 0.9767, 0.2231, 0.5772], ["Y", 0.219, 0.2446, 0.8327], ["Y", 0.1615, 0.5069, 0.5362], ["Y", 0.6768, 0.5147, 0.6253], ["Y", 0.2123, 0.069, 0.7402], ["O", 0.5802, 0.9919, 0.7558], ["O", 0.3126, 0.7404, 0.6366], ["O", 0.8067, 0.104, 0.9362], ["O", 0.0259, 0.2986, 0.6767], ["O", 0.0617, 0.1096, 0.4808], ["O", 0.2982, 0.899, 0.7567], ["O", 0.58, 0.3881, 0.7179], ["Y", 0.8449, 0.2103, 0.6783], ["Y", 0.5846, 0.7409, 0.5323], ["O", 0.8007, 0.3638, 0.6437], ["Y", 0.7583, 0.954, 0.6117], ["O", 0.1929, 0.9891, 0.6787], ["Y", 0.4721, 0.0536, 0.8147], ["O", 0.1853, 0.3979, 0.6122], ["O", 0.8059, 0.2143, 0.5045], ["Y", 0.8459, 0.5767, 0.525], ["Al", 0.2574, 0.0038, 0.8964], ["O", 0.6356, 0.8261, 0.5906], ["O", 0.9693, 0.4947, 0.8592], ["Al", 0.1183, 0.4948, 0.8501], ["Al", 0.7333, 0.0014, 0.7564], ["Y", 0.5381, 0.5758, 0.7125], ["O", 0.4122, 0.4864, 0.7721], ["Y", 0.2547, 0.5636, 0.7509], ["O", 0.3788, 0.6891, 0.7183], ["O", 0.6561, 0.0604, 0.5633], ["Y", 0.7747, 0.0406, 0.5131], ["O", 0.3844, 0.5448, 0.9491], ["Y", 0.6136, 0.2277, 0.5939], ["O", 0.8641, 0.3457, 0.7354], ["Y", 0.2367, 0.2819, 0.932], ["O", 0.9692, 0.6871, 0.94], ["Y", 0.7531, 0.0132, 0.8762], ["O", 0.3942, 0.174, 0.6893], ["Y", 0.0537, 0.3449, 0.7504], ["Y", 0.7011, 0.7937, 0.8096], ["Y", 0.9736, 0.2894, 0.5137], ["O", 0.6157, 0.9737, 0.9272], ["O", 0.5738, 0.2994, 0.528], ["O", 0.0775, 0.2109, 0.9612], ["O", 0.4304, 0.6863, 0.8833], ["O", 0.3961, 0.9881, 0.8758], ["O", 0.2997, 0.6925, 0.8017], ["O", 0.9855, 0.4558, 0.5519], ["Y", 0.4584, 0.6173, 0.8197], ["O", 0.9048, 0.4468, 0.4778], ["O", 0.5953, 0.1219, 0.8605], ["O", 0.5405, 0.4952, 0.858], ["Y", 0.5557, 0.0824, 0.6963], ["O", 0.608, 0.7765, 0.6947], ["O", 0.0414, 0.2279, 0.8037], ["O", 0.5547, 0.3971, 0.6045], ["O", 0.4378, 0.6738, 0.5682], ["O", 0.1762, 0.6309, 0.5862], ["O", 0.3733, 0.2471, 0.8772], ["Y", 0.7696, 0.7177, 0.9332], ["Y", 0.411, 0.3231, 0.7372], ["O", 0.7406, 0.134, 0.7314], ["Y", 0.9592, 0.9174, 0.6972], ["O", 0.728, 0.3415, 0.8212], ["O", 0.5024, 0.8904, 0.4978], ["O", 0.1048, 0.8863, 0.586], ["O", 0.1572, 0.6211, 0.8771], ["O", 0.1995, 0.8683, 0.9101], ["Y", 0.9945, 0.4691, 0.9281], ["O", 0.1466, 0.3662, 0.8789], ["O", 0.3176, 0.4477, 0.6895], ["O", 0.3261, 0.1373, 0.5179], ["O", 0.1654, 0.3196, 0.5146], ["O", 0.9425, 0.9402, 0.8812], ["O", 0.3763, 0.3114, 0.9776], ["Y", 0.2144, 0.2975, 0.6668], ["O", 0.8314, 0.8488, 0.9744], ["O", 0.4408, 0.1649, 0.594], ["O", 0.0332, 0.0142, 0.7499], ["O", 0.3925, 0.9285, 0.5875], ["O", 0.9206, 0.0504, 0.653], ["O", 0.7506, 0.7275, 0.5002], ["Y", 0.0402, 0.0653, 0.6023], ["O", 0.3826, 0.8257, 0.964], ["O", 0.0587, 0.5272, 0.7229], ["O", 0.6792, 0.1156, 0.6475], ["O", 0.2123, 0.2639, 0.7349], ["Y", 0.9813, 0.1235, 0.9127], ["O", 0.5108, 0.5949, 0.6463], ["O", 0.5883, 0.7111, 0.9507], ["O", 0.1606, 0.4494, 0.8003], ["O", 0.902, 0.3086, 0.9077], ["Y", 0.6921, 0.3014, 0.7598], ["O", 0.9521, 0.7085, 0.5508], ["Y", 0.0156, 0.7071, 0.6135], ["O", 0.5388, 0.5774, 0.4881], ["O", 0.5995, 0.1685, 0.9759], ["O", 0.1217, 0.5792, 0.4737], ["Y", 0.2483, 0.8133, 0.6915], ["O", 0.8373, 0.8159, 0.6522], ["O", 0.204, 0.1609, 0.6149], ["Y", 0.5008, 0.7819, 0.6341], ["Y", 0.7493, 0.2834, 0.9462], ["Y", 0.4724, 0.0391, 0.5404], ["Al", 0.7609, 0.7516, 0.6949], ["O", 0.5956, 0.3278, 0.9144], ["Y", 0.992, 0.3838, 0.6127], ["Y", 0.4832, 0.8284, 0.7436], ["O", 0.5232, 0.2334, 0.7836], ["Y", 0.2883, 0.6786, 0.9215], ["Y", 0.5568, 0.3159, 0.8484], ["O", 0.9404, 0.554, 0.6366], ["O", 0.7427, 0.527, 0.9444], ["Y", 0.9942, 0.028, 0.8166], ["Y", 0.5179, 0.8443, 0.8937], ["O", 0.1114, 0.8664, 0.8214], ["O", 0.1528, 0.1008, 0.8754], ["O", 0.8824, 0.1384, 0.8543], ["O", 0.3387, 0.4491, 0.557], ["O", 0.5389, 0.8639, 0.8235], ["Y", 0.3388, 0.0461, 0.6362], ["O", 0.3062, 0.1183, 0.7956], ["O", 0.1415, 0.7313, 0.7487], ["Y", 0.8993, 0.322, 0.8423], ["O", 0.8909, 0.3732, 0.9848], ["O", 0.6116, 0.0839, 0.4776], ["O", 0.5865, 0.6818, 0.7738], ["O", 0.1609, 0.4523, 0.9549], ["Y", 0.2771, 0.7891, 0.5694], ["O", 0.4464, 0.9345, 0.6793], ["O", 0.1889, 0.7999, 0.5094], ["O", 0.8865, 0.6893, 0.7238], ["O", 0.7848, 0.9666, 0.8057], ["Y", 0.4926, 0.1329, 0.918], ["Al", 0.2125, 0.8064, 0.7883], ["Y", 0.5476, 0.5223, 0.922], ["O", 0.7214, 0.5943, 0.6861], ["Y", 0.0142, 0.8616, 0.527], ["O", 0.3035, 0.0795, 0.9415], ["O", 0.688, 0.5632, 0.5609], ["O", 0.7142, 0.7937, 0.8749], ["Y", 0.5186, 0.4706, 0.5437], ["O", 0.8935, 0.924, 0.473], ["O", 0.8911, 0.9781, 0.5633], ["O", 0.0679, 0.7624, 0.6771]]}, "definitions": "The barrier for holes is the channel's valence edge less the insulator's, and that for electrons is the insulator's conduction edge less the channel's. By our own rule, the glass's valence edge passes over one filled level for every 20 anions, which in oxides usually puts it 0.2 to 0.7 eV under the highest, and with nitrogen can put it further. Its conduction edge passes over up to as many empty levels that are spread over fewer than ten atoms.", "run_times": ["r²SCAN and HSE06 on the channel's crystal in our DFT code (8 atoms): 279 s on 16 vCPUs (AMD EPYC).", "melt, quench and vibrations of the glass with PET-MAD, 6 runs (100 atoms): 1,407 to 1,757 s each on 4 vCPUs (AMD EPYC).", "r²SCAN relaxation of the glass in our DFT code, 6 runs (100 atoms): 154 to 314 s each on 16 vCPUs (AMD EPYC).", "levels of the glass in our DFT code, once with HSE06 and twice with dielectric-dependent PBE0, 6 runs (100 atoms): 286 to 358 s each on 16 vCPUs (AMD EPYC, Intel Xeon).", "melt and quench of the insulator on the channel with PET-MAD, 10 runs (240 atoms): 413 to 1,044 s each on 16 vCPUs (Intel Xeon).", "r²SCAN relaxation of the stack in our DFT code, 10 runs (240 atoms): 258 to 469 s each on 16 vCPUs (AMD EPYC, Intel Xeon)."]}